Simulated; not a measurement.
{"property": "XPS core-level shifts at a defect", "host": "wurtzite GaN", "formula": "GaN", "space_group": "P6_3mc", "defect": "As on a site of N next to a vacancy of N", "symbol": "As_N–v_N(+3)", "charge": 3, "series": ["Core-level shifts of As in wurtzite GaN", "Core-level shifts of the host's atoms around a guest on a site of N next to a vacancy of N in wurtzite GaN"], "method": "Every value is calculated by DFT, and not measured, in the plane-wave PAW program VASP 6.6.1. The cell has 156 sites, on a lattice from r²SCAN in our DFT code, with one mean-value k-point, a cutoff of 410 eV, a finer grid for the density than usual and the PAW files As_GW, Ga_d_GW and N. The start is the lowest state of this charge in an earlier search of many sites, shapes and spins, in r²SCAN and HSE06. Its relaxation is in the meta-GGA r²SCAN, as a closed shell. That state's bonds, charges and core levels are used to choose at most three atoms, within 5.5 Å of the defect. On that structure, r²SCAN, the screened hybrid HSE06 and the GGA PBEsol give each one's binding energy as the difference of two total energies (ΔSCF), without and with a whole core hole. Its electron leaves the cell, the valence electrons relax, and the atoms and the other core electrons are held. The hole has no spin, and there is no spin–orbit coupling. Such an energy holds a constant of the PAW file, so only its shift is given, from a reference in the same supercell. Our own code aligns each cell with the perfect one by its far atoms' core levels, and takes out the potential of a charged defect's images, as Kumagai and Oba's point charges (Phys. Rev. B 89, 195205) in the crystal's calculated static permittivity. Bader charges are from critic2, with the smooth valence density summed in the whole density's basins, so they can differ from all-electron ones. The warm-ups start from neutral atoms' density, which in a charged cell draws a harmless warning from VASP's mixer (BRMIX).", "definitions": "A positive shift is to a higher binding energy. It's that between two peaks of one sample, with one Fermi level, in the limit of few defects. A defect that moves the Fermi level also moves all the peaks together, which isn't counted. A charged defect's own potential is counted, with no screening by free carriers or by a nearby defect of the other sign. The initial-state part is from the Kohn–Sham core level in the ground state, and the screening part is the rest, which is negative where the electrons screen the hole better than at the reference. The final state is the one that an SCF with a closed shell reached, and there are no satellites, widths or intensities. Few atoms lie beside a dilute defect, so a shift doesn't show that its peak could be seen. A small v is a vacancy.", "lab_check": "This method missed its lab check, whose mark was a mean miss of 25%. On 36 shifts of a host's atom with one or two known bonds changed, r²SCAN's mean miss was 0.63 eV, or 56% of the measured shifts' mean size (59% in HSE06 and 52% in PBEsol). Of the 34 that were measured at 0.3 eV or more, it gave 33 the right sign and 1 almost no shift, but it gave the smaller shift of Si–H in silicon the wrong sign. All are lines of O, C, Si, Ge or As, so no metal's line was checked, and none was measured at a lone defect in a bulk crystal. They are of the same bond at a surface, at an interface or in a film, where its strain, screening and charge differ. Our shift was too large in 13 of the 14 where our defect was charged (mostly O–H), and too small in 15 of the 22 where it was neutral. On 6 shifts between two forms of a guest, mostly in heavily doped or implanted samples, r²SCAN's mean miss was 2.55 eV (89%), with every sign right. Most of that miss is from two shifts in SiO₂ between forms of opposite charge, which it made about 2.5 times too large.", "known_error": "In our tests in r²SCAN, a cell about twice as large moved 35 shifts at 16 charged defects by a mean 0.02 eV (1.5% of their mean size) and at most 0.08, and 12 shifts at 6 neutral ones by a mean 0.04 eV (6%) and at most 0.15, at a deep defect in silicon. A cutoff of 600 eV with harder PAW files for the light elements moved 20 shifts by a mean 0.01 eV (0.7%). Like atoms' core levels in the perfect cells differ by up to 0.04 eV, and mostly by under 0.01, so a shift of under 0.1 eV means little. Searching 61 defects again, with three times the random moves, found a lower state at 7 of their 183 stable charges (4%).", "notes": ["This PAW file for As freezes the shallow 3d shell that holds the hole, which can put its shifts off, above all beside O or F. "], "lines": [{"line": "As 3d", "atom": "As1", "which": "the defect's own As", "neighbours_in_r²SCAN": "4 Ga at 2.24 to 2.32 Å", "Bader_charge_in_r²SCAN_e": -0.89, "against": "the line of As_Ga(+2) in the same crystal", "shift_eV": {"r²SCAN": -3.61, "HSE06": -3.63, "PBEsol": -3.27}, "agreement_between_methods": "The three methods agree on the sign. They span 0.36 eV, or 10% of their mean size.", "parts_in_r²SCAN_eV": {"initial_state": -3.52, "screening": -0.09}, "alignment_and_images_included_in_r²SCAN_eV": 0.3, "reference_sites_in_r²SCAN": [{"neighbours": "4 N at 1.83 to 1.84 Å", "Bader_charge_e": 2.1}]}, {"line": "Ga 2p", "atom": "Ga2", "which": "the Ga whose bonds the defect changes most, or one of several such, which is on or near a site of its own, 2.2 Å from the nearest part of the defect", "neighbours_in_r²SCAN": "2 N at 1.86 Å and 1 As at 2.24 Å", "Bader_charge_in_r²SCAN_e": 1.23, "against": "the line of Ga in the perfect crystal", "shift_eV": {"r²SCAN": 1.7, "HSE06": 1.83, "PBEsol": 1.63}, "agreement_between_methods": "The three methods agree on the sign. They span 0.20 eV, or 12% of their mean size.", "parts_in_r²SCAN_eV": {"initial_state": 2.14, "screening": -0.44}, "alignment_and_images_included_in_r²SCAN_eV": 0.97, "reference_sites_in_r²SCAN": [{"neighbours": "4 N at 1.95 Å", "Bader_charge_e": 1.61}]}, {"line": "N 1s", "atom": "N11", "which": "of the N at and around the defect, the one with the largest initial-state shift, which is on or near a site of its own, 3.2 Å from the nearest part of the defect", "neighbours_in_r²SCAN": "4 Ga at 1.88 to 2.05 Å", "Bader_charge_in_r²SCAN_e": -1.6, "against": "the line of N in the perfect crystal", "shift_eV": {"r²SCAN": 1.33, "HSE06": 1.39, "PBEsol": 1.29}, "agreement_between_methods": "The three methods agree on the sign. They span 0.10 eV, or 7% of their mean size.", "parts_in_r²SCAN_eV": {"initial_state": 1.5, "screening": -0.17}, "alignment_and_images_included_in_r²SCAN_eV": 0.92, "reference_sites_in_r²SCAN": [{"neighbours": "4 Ga at 1.95 Å", "Bader_charge_e": -1.61}]}], "structure_in_r²SCAN": {"shape": "One As lies on a 4-fold site of N, with 4 Ga at 2.24 to 2.32 Å. A 4-fold site of N is empty, 2.95 Å from the As.", "largest_force_eV_per_Å": 0.03, "triplet_above_the_closed_shell_at_this_structure_and_k_point_eV": 1.38, "nearest_and_most_shifted_atoms": {"columns": "atom, x, y and z (Å from the defect's middle), Bader charge (e), and initial-state shift (eV; As 3d, Ga 2p and N 1s) from its own site in the perfect crystal, or for one of the defect's own atoms from its reference", "rows": ["As1 -0.729 -0.422 1.212 -0.89 -3.52", "Ga2 -1.186 -0.681 -0.966 +1.23 +2.14", "Ga3 1.052 0.602 2.143 +1.47 +1.36", "Ga4 -0.849 -2.572 2.072 +1.44 +1.06", "Ga5 -2.652 0.550 2.073 +1.44 +1.05", "Ga6 0.741 2.616 -0.416 +1.49 +2.03", "Ga7 2.649 -0.673 -0.416 +1.50 +2.03", "Ga8 0.727 0.421 -3.638 +1.51 +1.97", "N9 -0.864 3.157 -1.211 -1.58 +1.43", "N10 2.298 -2.333 -1.209 -1.58 +1.43", "N11 -0.900 -0.513 -3.773 -1.60 +1.50", "N12 2.341 3.171 -1.211 -1.58 +1.35", "N13 2.341 -0.508 -3.804 -1.59 +1.30", "N14 3.924 0.441 -1.212 -1.58 +1.35", "N15 0.736 2.283 -3.807 -1.59 +1.28", "N16 0.809 2.383 1.442 -1.58 +1.27"]}, "references": {"As_Ga(+2)": "One As lies on a 4-fold site of Ga, with 4 N at 1.83 to 1.84 Å."}, "primitive_cell_Å": ["3.1839 0.0000 0.0000", "-1.5920 2.7574 0.0000", "0.0000 0.0000 5.1846"], "supercell_matrix": [[3, -1, 1], [-2, -3, 2], [1, -2, -2]], "nearest_image_Å": 12.6}, "run_times": ["r²SCAN relaxation in VASP, with core levels and a triplet's single point, 2 runs (155 to 156 atoms): 820 to 1,362 s each on 16 vCPUs (Intel Xeon).", "r²SCAN relaxation of the perfect cell in VASP, with core levels (156 atoms): 701 s on 16 vCPUs (AMD EPYC).", "r²SCAN single point in VASP, and its Bader charges in critic2, 3 runs (155 to 156 atoms): 484 to 644 s each on 16 vCPUs (AMD EPYC).", "r²SCAN single points without a core hole and with each, in VASP, from a semilocal warm-up, 4 runs (155 to 156 atoms): 970 to 1,920 s each on 16 vCPUs (AMD EPYC).", "HSE06 single point without a core hole, in VASP, from a semilocal warm-up, 3 runs (155 to 156 atoms): 2,065 to 3,015 s each on 16 vCPUs (AMD EPYC, Intel Xeon).", "HSE06 single point with a core hole, in VASP, from a semilocal warm-up, 6 runs (155 to 156 atoms): 1,604 to 2,393 s each on 16 vCPUs (AMD EPYC, Intel Xeon).", "PBEsol single points without a core hole and with each, in VASP, from a semilocal warm-up, 4 runs (155 to 156 atoms): 443 to 920 s each on 16 vCPUs (AMD EPYC).", "PBEsol single point without a core hole, in VASP, from a semilocal warm-up (156 atoms): 181 s on 16 vCPUs (Intel Xeon)."]}